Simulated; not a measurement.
{"formula": "Ba3Nb2O7", "space_group": "I4/mmm", "property": "band gap", "method": {"name": "HSE06, without phonons or spin–orbit coupling", "program": "dft", "known_error": "In our tests HSE06 closed several narrow gaps, of up to 0.3 eV, and an optical one of 0.75 eV. A zero can also be false where the real crystal has a lower symmetry."}, "notes": ["The calculation keeps the crystal's symmetry, so it could miss a gap that needs orbitals or charges to order, or atoms to pair."], "values": {"band_gap_eV": 0.0}, "structure": {"cell": {"a": 4.093, "c": 21.657}, "sites": [["Ba", "2a", 0, 0, 0], ["Ba", "4e", 0, 0, 0.1857], ["Nb", "4e", 0, 0, 0.405], ["O", "2b", 0, 0, 0.5], ["O", "4e", 0, 0, 0.3095], ["O", "8g", 0, 0.5, 0.095]], "relaxed_in": "r²SCAN", "starting_structure": "a calculated one, made by putting other elements into a structure from the Materials Project or the Crystallography Open Database and relaxing it with the learned potential PET-OMat"}, "ground_state": {"method": "r²SCAN", "program": "dft", "energy_above_hull_meV_per_atom": 0, "band_gap_eV": 0.0, "magnetic_order": "none"}, "run_times": {"this_property": ["HSE06 single point with band energies (12 atoms, 147 k-points, bands at 5 k-points): 1.9 min on 16 vCPUs (AMD EPYC).", "HSE06 single point (12 atoms, 147 k-points): 25 s on 16 vCPUs (AMD EPYC).", "Together these used 37 vCPU-minutes."]}}